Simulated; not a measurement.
{"formula": "Sr5Si3", "space_group": "I4/mcm", "property": "surface energy and work function", "of": {"face": "(1 0 1)", "terminations": ["Sr, with Sr at 0.30 Å and Si at 0.77 Å beneath it as cut", "Sr, with Si at 0.48 Å, Sr at 0.99 Å, Si at 1.50 Å, Sr at 2.01 Å and Si at 2.53 Å beneath it as cut"]}, "method": {"name": "r²SCAN on a slab", "program": "dft", "known_error": "In our r²SCAN tests, work functions were 0.2 eV too low on average and up to 0.7 (37 faces of 16 crystals), and five elements' mean surface energies within 21% of measurement; compounds' are untested."}, "notes": ["The surface stress is rough: in our test on one face of a metal, it went from 0.8 to 1.9 N/m with the mesh and the thickness.", "The cut breaks 15.3 Sr–Si (3.27 to 3.95 Å), 11.1 Sr–Sr (3.70 to 4.15 Å) and 1.4 Si–Si (2.46 Å) bonds per nm², for the two new faces together.", "The slab's two sides differ, so its energy and stress are their means, and any pair of numbers is in the order of the terminations.", "The slab is bare and stoichiometric. A learned potential (PET-OMat) chose its cut and starting positions, from which r²SCAN relaxed it, with its middle held. A reconstruction may have been missed, and no other thickness was tried."], "caution": "Some of these results are doubtful; see the notes after them.", "structure": {"cell": {"a": 8.096, "c": 15.789}, "sites": [["Sr", "4c", 0, 0, 0], ["Sr", "16l", 0.181, 0.681, 0.1398], ["Si", "4a", 0, 0, 0.25], ["Si", "8h", 0.3926, 0.8926, 0]], "relaxed_in": "r²SCAN", "starting_structure": "a measured one from the Crystallography Open Database", "slab": {"atoms": 32, "thickness_A": 14.4, "surface_cell": {"a": 8.1, "b": 9.75, "gamma": 114.5}}}, "values": {"mean_surface_energy_J_per_m2": 0.75, "work_function_eV": [2.15, 2.97], "mean_tensile_surface_stress_averaged_over_directions_N_per_m": 0.5, "outer_atoms_move_out_from_slab_middle_A": [{"Sr": 0.16}, {"Sr": -0.12}]}, "ground_state": {"method": "r²SCAN", "program": "dft", "energy_above_hull_meV_per_atom": 2, "magnetic_order": "none"}, "notes_on_the_results": {"notes": ["Relaxing moves Sr atoms by up to 2.1 Å, so the values are of a face that has rearranged, and may no longer end as it was cut.", "Another cut of this face gives 0.74 J/m²."]}, "run_times": {"this_property": ["The learned potential PET-OMat, first guess at the structure, which DFT may not use (16 atoms): 7 s on 4 vCPUs (Intel Xeon).", "The learned potential PET-OMat, screening and relaxations of candidate slabs, 3 runs (at most 112 atoms): from 57 s (1 face) to 8.7 min (14 faces) on 16 vCPUs, summing to 11 min.", "r²SCAN relaxation in a fixed cell, 6 runs (cell with vacuum): from 26 s (32 atoms, 25 k-points, 4 steps) to 2.9 min (48 atoms, 16 k-points, 6 steps) on 16 vCPUs (AMD EPYC), summing to 11 min.", "r²SCAN single point, 10 runs: from 22 s (32 atoms, 49 k-points, cell with vacuum) to 1.9 min (48 atoms, 30 k-points, cell with vacuum) on 16 vCPUs (AMD EPYC), summing to 11 min.", "Together these used 8.9 vCPU-hours.", "These runs were for 6 cuts of its faces together."]}}